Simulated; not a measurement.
{"formula": "Rb2Se2", "space_group": "P-62m", "property": "Bader charges", "method": {"name": "r²SCAN+rVV10, with Bader's analysis of the density", "program": "our DFT code", "known_error": "In our tests on over 100 crystals, our DFT code's and VASP's mean charges of an element differed by 0.01 e in the median, and by about 0.3 e at most, in perchlorates, where our DFT code's match a calculation with all the electrons."}, "notes": ["A Bader charge is not an oxidation state: in a salt it's usually smaller, and in an alloy it also counts how the atoms share the space.", "Our own script averages the atoms' charges, and gives any maximum of the density on a bond between two like atoms of a non-metal or metalloid to those atoms.", "The remaining notes are on the crystal's structure and ground state.", "A real form can lie above another if it is made at high pressure or temperature. DFT can also misrank two forms, as r²SCAN puts rutile above anatase, and hcp Co above bcc.", "The gap in r²SCAN+rVV10 is typically 20 to 30% too narrow, by our tests."], "structure": {"cell": {"a": 9.272, "c": 6.145}, "sites": [["Rb", "3f", 0.3134, 0, 0], ["Rb", "3g", 0.6479, 0, 0.5], ["Se", "2e", 0, 0, 0.3045], ["Se", "4h", "1/3", "2/3", 0.1969]], "relaxed_in": "r²SCAN+rVV10", "starting_structure": "a calculated one from the Materials Project"}, "values": {"mean_charges_e": {"Rb": 0.79, "Se": -0.79}, "mean_basin_volumes_Å3": {"Rb": 30.4, "Se": 42.3}}, "ground_state": {"method": "r²SCAN+rVV10", "program": "our DFT code", "energy_above_hull_meV_per_atom": 14, "magnetic_order": "none"}, "notes_on_the_results": {"notes": ["The basins leave out 5% of the cell, where the density is under 0.001 electrons per bohr³.", "The remaining notes are on the crystal's structure and ground state.", "The crystal lies 14 meV per atom above another structure of this formula, one built by analogy with a form of RbTe, in space group Pbam."]}, "run_times": {"this_property": ["Our DFT code, r²SCAN+rVV10 single point with Bader charges (12 atoms, 96 k-points): 35 s on 4 vCPUs (AMD EPYC)."]}}